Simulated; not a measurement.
{"material": "amorphous Al₆₅La₃₅ oxide", "family": "amorphous high-κ oxides", "design": {"base": "Al", "second": "La", "second_percent": 35, "third": null, "third_percent": 0, "fourth": null, "fourth_percent": 0, "nitrogen": 0}, "nominal_atomic_percent": {"Al": 26.0, "La": 14.0, "O": 60.0}, "method": "One cell of this glass, which learned potentials quenched from the melt and DFT then relaxed. One cell's values scatter about the glass's. Springs kept the hot anions from pairing. So fast a quench leaves more disorder than a real glass has, and the composition may really crystallise or unmix. VASP then calculated the cells in r²SCAN+rVV10 at one k-point, without spin. A cell counts as relaxed if no force is over 0.15 eV/Å. A learned potential proposes how the ions follow a strain or a field, and directions in which it slides are pinned. That can leave one cell's modulus a fifth too high. The moduli are Voigt's averages, an upper bound. Neighbours are counted within 1.32 times the cation's usual distance to its three nearest anions, and their means are over the cations. The mean bond length averages each kind of bond's median. The formation energy is from the elements' crystals and molecules, whose runs had their own cutoff and k-meshes, with no correction. The electrons' responses are plain r²SCAN's. The spectrum is of independent electrons on a finer mesh, with the empty bands raised by HSE06's shift. Tauc's line is fitted where α is 30,000 to 200,000 per cm, and no gap is given where it ends well below the cells' lowest transitions. The index is at 633 nm, from ε∞ in a finite field, with that spectrum's dispersion.", "check_against_measurements": {"summary": "Against measurements on dense films and bulk glasses of oxides and oxynitrides, this method's mean error, and its root-mean-square error in a change, were: density 1% low and 5% (45 cases); Young's modulus 18% low and 21% (29 cases); index 1% high and 3% (34 cases); dielectric constant κ 3% low and 37% (76 cases); Tauc gap 13% low and 23% (31 cases, and 1 with no value). Over amorphous materials of all sorts, they were 1% high and 2% for 50 bond lengths, and 1% high and 13% for 53 coordination numbers. No formation energy or thermal conductivity was compared.", "properties": {"density": {"bar": "met", "least_change_taken_as_resolved": "12%"}, "Young's modulus": {"bar": "missed, with an error in a change of 21% (23% among films), against a bar of 11% and 64% for predicting no change", "least_change_taken_as_resolved": "26%"}, "refractive index": {"bar": "missed, with an error in a change of 4.1% among films, against a bar of 3.5% and 19% for predicting no change", "least_change_taken_as_resolved": "7%"}, "dielectric constant κ": {"bar": "missed, with an error in a change of 37% (45% among films), against a bar of 15% and 90% for predicting no change", "least_change_taken_as_resolved": "57%"}, "Tauc gap": {"bar": "missed, with an error in a change of 23%, against a bar of 9% and 39% for predicting no change", "least_change_taken_as_resolved": "26%"}, "mean bond length": {"bar": "missed, with an error in a change of 2.7% among films, against a bar of 2% and 22% for predicting no change", "least_change_taken_as_resolved": "4%"}, "mean coordination number": {"bar": "missed, with an error in a change of 13% (15% among films), against a bar of 10% and 69% for predicting no change", "least_change_taken_as_resolved": "17%"}}}, "atoms_in_the_cell": {"Al": 26, "La": 14, "O": 60}, "density_g_per_cm3": 4.368, "youngs_modulus_gpa": 111.86, "mean_coordination": 5.125, "mean_bond_length_angstrom": 2.121, "formation_energy_ev_per_atom": -3.439, "static_dielectric_constant": 13.138, "refractive_index": 1.806, "tauc_gap_ev": 5.896, "bulk_modulus_gpa": 102.572, "shear_modulus_gpa": 42.428, "electronic_dielectric_constant": 3.193, "hse06_gap_between_levels_at_gamma_ev": 5.192, "failures": [], "structure_from_the_learned_potential": {"cubic_cell_side_angstrom": 11.103, "positions_angstrom": {"Al": [[6.655, 4.069, 9.448], [7.031, 5.292, 4.904], [9.124, 7.55, 2.222], [8.284, 5.864, 0.037], [7.263, 1.308, 8.932], [10.312, 8.163, 10.133], [5.67, 3.119, 6.64], [0.312, 7.496, 4.123], [5.971, 10.996, 6.652], [0.942, 2.763, 9.953], [3.957, 9.47, 0.503], [0.205, 9.068, 7.17], [1.71, 9.795, 2.799], [1.447, 10.521, 9.435], [8.588, 1.12, 2.355], [1.718, 7.187, 1.02], [10.436, 10.217, 0.902], [10.097, 5.016, 5.077], [5.392, 1.87, 10.626], [8.877, 2.532, 10.86], [0.368, 3.482, 6.992], [8.605, 9.749, 8.005], [4.494, 6.003, 6.257], [2.885, 4.664, 0.484], [10.407, 0.993, 8.232], [4.497, 10.409, 9.07]], "La": [[5.947, 3.373, 2.121], [0.536, 1.291, 4.607], [5.029, 7.142, 2.637], [8.192, 1.738, 5.325], [10.641, 4.12, 2.082], [1.437, 6.213, 8.631], [2.541, 1.471, 1.571], [7.497, 8.434, 4.802], [7.289, 9.281, 0.376], [2.828, 4.191, 4.177], [8.666, 6.351, 7.754], [5.096, 0.002, 3.38], [3.204, 8.78, 5.834], [4.922, 6.778, 9.728]], "O": [[0.479, 10.809, 2.074], [4.707, 10.012, 7.37], [9.782, 3.459, 4.375], [9.38, 6.574, 9.994], [4.942, 8.882, 4.308], [6.566, 5.572, 8.6], [7.004, 1.363, 3.116], [6.887, 10.605, 5.217], [7.402, 11.065, 7.784], [6.401, 5.328, 3.294], [0.095, 9.969, 10.406], [1.233, 2.743, 2.971], [1.361, 8.042, 2.696], [7.479, 8.116, 2.475], [9.835, 8.071, 3.714], [5.145, 9.158, 10.118], [4.084, 4.8, 1.768], [0.85, 7.444, 10.62], [10.163, 10.482, 7.446], [3.058, 10.517, 10.159], [6.747, 2.858, 8.132], [10.589, 5.002, 6.783], [4.382, 4.262, 6.429], [5.353, 0.829, 9.214], [3.027, 10.271, 1.787], [0.728, 8.268, 5.679], [3.401, 7.769, 0.748], [8.285, 8.45, 6.941], [1.517, 3.129, 5.75], [10.649, 2.883, 10.974], [2.148, 10.497, 4.349], [8.912, 11.061, 1.092], [4.781, 1.319, 1.002], [5.313, 3.624, 10.488], [6.147, 6.5, 5.858], [8.724, 2.683, 1.559], [3.565, 6.433, 4.783], [3.637, 6.91, 7.539], [9.121, 5.907, 1.6], [0.282, 5.742, 4.112], [1.674, 9.729, 7.87], [9.798, 8.53, 0.89], [6.933, 3.681, 5.534], [3.028, 5.584, 10.11], [8.625, 5.967, 5.201], [2.316, 3.064, 11.004], [10.438, 2.026, 6.831], [0.852, 1.117, 9.144], [9.069, 1.532, 9.214], [4.058, 2.316, 3.343], [5.465, 1.468, 6.17], [6.756, 6.754, 0.147], [10.744, 7.851, 8.276], [8.119, 4.19, 10.456], [5.384, 9.519, 1.591], [9.541, 0.762, 3.797], [0.971, 3.834, 8.594], [7.176, 1.713, 10.671], [1.538, 5.466, 1.366], [8.744, 9.183, 9.61]]}}, "structure_relaxed_by_dft": {"cubic_cell_side_angstrom": 11.109, "positions_angstrom": {"Al": [[6.664, 4.071, 9.451], [7.024, 5.294, 4.91], [9.128, 7.56, 2.232], [8.283, 5.868, 0.038], [7.274, 1.311, 8.932], [10.32, 8.172, 10.146], [5.669, 3.117, 6.645], [0.314, 7.507, 4.127], [5.987, 10.997, 6.66], [0.943, 2.761, 9.952], [3.968, 9.473, 0.5], [0.219, 9.069, 7.18], [1.716, 9.805, 2.799], [1.452, 10.523, 9.454], [8.598, 1.133, 2.362], [1.718, 7.192, 1.026], [10.439, 10.225, 0.913], [10.086, 5.03, 5.07], [5.402, 1.863, 10.628], [8.885, 2.535, 10.857], [0.356, 3.478, 6.988], [8.612, 9.757, 8.017], [4.48, 6.001, 6.255], [2.878, 4.666, 0.49], [10.417, 0.983, 8.236], [4.497, 10.408, 9.067]], "La": [[5.955, 3.369, 2.11], [0.555, 1.283, 4.602], [5.043, 7.148, 2.631], [8.198, 1.745, 5.337], [10.636, 4.119, 2.083], [1.446, 6.208, 8.64], [2.55, 1.463, 1.554], [7.497, 8.432, 4.818], [7.301, 9.299, 0.379], [2.829, 4.193, 4.151], [8.681, 6.343, 7.767], [5.105, 0.009, 3.387], [3.212, 8.78, 5.834], [4.93, 6.778, 9.731]], "O": [[0.484, 10.821, 2.081], [4.714, 10.017, 7.364], [9.767, 3.473, 4.36], [9.364, 6.598, 9.997], [4.931, 8.891, 4.3], [6.572, 5.577, 8.604], [7.014, 1.375, 3.122], [6.896, 10.604, 5.22], [7.423, 11.079, 7.782], [6.388, 5.31, 3.301], [0.101, 9.972, 10.429], [1.232, 2.732, 2.951], [1.36, 8.053, 2.696], [7.479, 8.119, 2.485], [9.84, 8.084, 3.723], [5.153, 9.159, 10.117], [4.074, 4.797, 1.777], [0.843, 7.443, 10.633], [10.176, 10.474, 7.459], [3.066, 10.512, 10.176], [6.746, 2.858, 8.138], [10.566, 4.988, 6.778], [4.385, 4.26, 6.412], [5.367, 0.814, 9.219], [3.035, 10.274, 1.786], [0.736, 8.275, 5.684], [3.405, 7.774, 0.754], [8.262, 8.447, 6.974], [1.505, 3.155, 5.738], [10.656, 2.886, 10.98], [2.161, 10.51, 4.348], [8.915, 11.068, 1.105], [4.797, 1.306, 1.002], [5.336, 3.619, 10.504], [6.126, 6.513, 5.833], [8.723, 2.688, 1.551], [3.538, 6.437, 4.79], [3.628, 6.908, 7.544], [9.13, 5.921, 1.599], [0.268, 5.752, 4.107], [1.684, 9.73, 7.888], [9.799, 8.538, 0.898], [6.943, 3.689, 5.553], [3.034, 5.589, 10.124], [8.614, 5.983, 5.199], [2.314, 3.065, 11.009], [10.454, 2.006, 6.825], [0.854, 1.111, 9.156], [9.079, 1.545, 9.209], [4.056, 2.314, 3.337], [5.492, 1.465, 6.172], [6.743, 6.746, 0.165], [10.759, 7.855, 8.29], [8.132, 4.197, 10.453], [5.394, 9.536, 1.586], [9.553, 0.778, 3.803], [0.956, 3.834, 8.594], [7.188, 1.713, 10.674], [1.531, 5.469, 1.367], [8.762, 9.208, 9.63]]}}, "run_times": ["melt and quench on the learned potential PET-MAD-S 1.6 (with VASP's single points, to correct its pressure), 6 runs (100 atoms): 4,801 to 5,242 s each on 4 vCPUs (AMD EPYC).", "r²SCAN+rVV10 relaxation in VASP, 6 runs (100 atoms): 450 to 1,632 s each on 16 vCPUs (AMD EPYC).", "r²SCAN response to a field in VASP, 4 runs (100 atoms): 1,415 to 2,348 s each on 16 vCPUs (AMD EPYC).", "r²SCAN+rVV10 force constants in VASP, 4 runs (100 atoms): 585 to 929 s each on 16 vCPUs (AMD EPYC, Intel Xeon).", "r²SCAN+rVV10 elastic constants in VASP, 6 runs (100 atoms): 993 to 2,954 s each on 16 vCPUs (AMD EPYC, Intel Xeon).", "HSE06 levels in VASP, 4 runs (100 atoms): 166 to 208 s each on 16 vCPUs (AMD EPYC).", "r²SCAN optical spectrum in VASP, 4 runs (100 atoms): 697 to 1,065 s each on 16 vCPUs (AMD EPYC).", "a step, with no result: 4,207 s on 16 vCPUs (AMD EPYC)."]}